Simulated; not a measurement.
{"material": "amorphous Ge₃₀S₃₉Se₃₁", "family": "selector and phase-change alloys", "design": {"base": "Ge", "second": "Se", "second_percent": 31, "third": "S", "third_percent": 39, "fourth": null, "fourth_percent": 0}, "nominal_atomic_percent": {"Ge": 30.0, "S": 39.0, "Se": 31.0}, "method": "One cell of this glass, which learned potentials quenched from the melt and DFT then relaxed. One cell's values scatter about the glass's. The melts were cooled under a load, which was chosen to bring six trial glasses near their measured densities. So fast a quench leaves more disorder than a real glass has, and the composition may really crystallise or unmix. VASP then calculated the cells in r²SCAN+rVV10 at one k-point, without spin. A cell counts as relaxed if no force is over 0.15 eV/Å. A learned potential proposes how the ions follow a strain or a field, and directions in which it slides are pinned. That can leave one cell's modulus a fifth too high. The moduli are Voigt's averages, an upper bound. Neighbours are counted within 0.4 Å of the sum of their covalent radii but not across four-membered rings, and their means are over the atoms. The mean bond length averages each kind of bond's median. The formation energy is from the elements' crystals and molecules, whose runs had their own cutoff and k-meshes, with no correction. The electrons' responses are plain r²SCAN's. The spectrum is of independent electrons on a finer mesh, with the empty bands raised by HSE06's shift. Tauc's line is fitted where α is 100,000 to 400,000 per cm. The index is at 1550 nm, from that spectrum alone. The index leaves out the defects' absorption, below the Tauc gap or under 0.25 eV in r²SCAN. A nearly gapless cell's index can be a fifth from the others'.", "check_against_measurements": {"summary": "Against measurements on chalcogenide films and glasses, this method's mean error, and its root-mean-square error in a change, were: density 3% low and 4% (32 cases, and 1 with no value); Young's modulus 14% low and 20% (32 cases); index 7% high and 11% (18 cases); dielectric constant κ 4% high and 24% (8 cases, and 2 with no value); Tauc gap 22% low and 29% (27 cases). Over amorphous materials of all sorts, they were 1% high and 2% for 50 bond lengths, and 1% high and 13% for 53 coordination numbers. Between like materials the Tauc gap did no better than predicting no change. There were too few cases to judge dielectric constant κ. No formation energy or thermal conductivity was compared.", "properties": {"density": {"bar": "met", "least_change_taken_as_resolved": "10%"}, "Young's modulus": {"bar": "missed, with an error in a change of 20%, against a bar of 13% and 44% for predicting no change", "least_change_taken_as_resolved": "22%"}, "refractive index": {"bar": "missed, with an error in a change of 11%, against a bar of 3.5% and 22% for predicting no change", "least_change_taken_as_resolved": "13%"}, "mean bond length": {"bar": "missed, with an error in a change of 2.7% among films, against a bar of 2% and 22% for predicting no change", "least_change_taken_as_resolved": "4%"}, "mean coordination number": {"bar": "missed, with an error in a change of 13% (15% among films), against a bar of 10% and 69% for predicting no change", "least_change_taken_as_resolved": "17%"}}, "failed": {"Tauc gap, between like materials": "an error in a change of 29%, against a bar of 9% and 24% for predicting no change"}}, "atoms_in_the_cell": {"Ge": 30, "S": 39, "Se": 31}, "density_g_per_cm3": 3.178, "youngs_modulus_gpa": 10.442, "mean_coordination": 2.6, "mean_bond_length_angstrom": 2.289, "formation_energy_ev_per_atom": -0.222, "bulk_modulus_gpa": 8.959, "shear_modulus_gpa": 3.998, "failures": [], "structure_from_the_learned_potential": {"cubic_cell_side_angstrom": 14.468, "positions_angstrom": {"Ge": [[4.443, 7.884, 11.847], [1.641, 6.682, 5.376], [3.737, 4.893, 3.149], [9.625, 3.015, 7.978], [0.05, 10.516, 2.35], [7.242, 10.424, 7.778], [13.374, 9.593, 10.773], [1.935, 2.135, 1.41], [8.226, 8.405, 5.178], [3.386, 3.98, 6.499], [6.619, 14.126, 12.496], [7.741, 2.997, 10.813], [11.256, 11.802, 2.292], [7.095, 12.778, 9.49], [2.31, 1.364, 9.114], [14.144, 6.244, 10.734], [4.072, 14.081, 0.482], [10.644, 4.994, 10.61], [0.016, 14.145, 9.459], [10.76, 6.782, 3.257], [5.251, 6.463, 0.184], [11.672, 0.233, 7.391], [1.587, 13.021, 2.498], [10.895, 0.653, 1.782], [7.641, 6.533, 11.782], [1.494, 0.816, 12.562], [2.561, 6.825, 8.696], [9.349, 5.085, 5.267], [10.559, 13.878, 4.823], [10.387, 3.805, 1.358]], "S": [[12.908, 7.684, 9.616], [0.795, 11.839, 0.746], [9.985, 5.146, 8.474], [6.727, 4.931, 10.56], [9.292, 2.952, 5.753], [1.503, 8.027, 7.122], [7.595, 6.31, 5.796], [6.396, 8.06, 10.785], [2.721, 13.515, 13.274], [7.76, 10.704, 9.899], [4.561, 3.471, 4.642], [12.439, 13.572, 1.572], [11.926, 2.57, 2.335], [5.462, 4.885, 1.727], [1.326, 5.232, 9.608], [0.185, 1.759, 8.584], [0.667, 11.762, 4.107], [4.066, 1.807, 0.861], [8.832, 14.052, 10.146], [11.279, 6.195, 5.353], [4.297, 8.332, 0.948], [6.544, 12.529, 7.349], [11.034, 11.749, 4.483], [9.914, 1.056, 14.301], [1.293, 4.528, 5.913], [2.165, 13.6, 9.213], [9.245, 0.149, 3.187], [11.499, 2.043, 8.67], [11.48, 11.069, 13.113], [8.729, 2.566, 0.585], [4.049, 5.923, 12.849], [12.407, 9.951, 1.909], [7.654, 2.261, 8.695], [12.35, 0.652, 5.282], [9.773, 3.222, 11.659], [0.975, 8.475, 2.343], [3.803, 12.867, 2.338], [6.168, 13.459, 0.099], [0.525, 2.042, 14.157]], "Se": [[14.295, 7.608, 4.031], [5.481, 9.036, 6.995], [13.96, 14.302, 11.764], [1.022, 0.774, 3.127], [4.595, 9.551, 13.589], [9.915, 7.115, 11.387], [4.442, 5.646, 7.834], [0.606, 7.138, 12.72], [2.8, 2.286, 11.242], [6.415, 2.014, 12.494], [9.162, 11.649, 1.091], [12.864, 12.877, 8.346], [9.795, 9.942, 14.084], [1.689, 4.408, 2.062], [3.622, 7.029, 4.139], [6.173, 9.516, 4.795], [12.544, 6.311, 1.765], [7.566, 6.616, 14.149], [12.831, 4.311, 11.116], [9.491, 13.924, 6.902], [9.281, 9.564, 6.926], [8.986, 5.137, 2.824], [11.198, 5.525, 14.452], [0.51, 10.801, 9.756], [8.768, 13.161, 12.154], [9.433, 8.713, 3.147], [5.206, 13.295, 10.787], [2.991, 8.665, 10.147], [3.809, 1.816, 7.372], [13.505, 8.85, 13.083], [11.327, 10.898, 10.947]]}}, "structure_relaxed_by_dft": {"cubic_cell_side_angstrom": 14.535, "positions_angstrom": {"Ge": [[4.443, 7.867, 11.867], [1.626, 6.757, 5.369], [3.735, 4.901, 3.149], [9.668, 3.032, 8.029], [0.03, 10.566, 2.325], [7.319, 10.432, 7.87], [13.43, 9.701, 10.843], [1.958, 2.102, 1.396], [8.263, 8.403, 5.232], [3.35, 4.04, 6.52], [6.711, 14.213, 12.543], [7.815, 3.007, 10.883], [11.297, 11.867, 2.307], [7.202, 12.833, 9.529], [2.295, 1.402, 9.19], [14.189, 6.33, 10.785], [4.098, 14.121, 0.435], [10.688, 5.052, 10.663], [0.032, 14.184, 9.553], [10.819, 6.834, 3.296], [5.243, 6.464, 0.156], [11.772, 0.253, 7.437], [1.605, 13.048, 2.45], [10.928, 0.655, 1.789], [7.669, 6.56, 11.824], [1.503, 0.805, 12.625], [2.552, 6.885, 8.725], [9.396, 5.087, 5.305], [10.636, 13.956, 4.857], [10.455, 3.828, 1.35]], "S": [[12.967, 7.776, 9.662], [0.775, 11.877, 0.699], [9.968, 5.18, 8.536], [6.779, 4.935, 10.611], [9.343, 2.951, 5.799], [1.526, 8.101, 7.127], [7.615, 6.291, 5.808], [6.389, 8.048, 10.783], [2.726, 13.553, 13.314], [7.803, 10.742, 10.011], [4.566, 3.52, 4.683], [12.494, 13.648, 1.604], [11.991, 2.574, 2.32], [5.462, 4.894, 1.725], [1.31, 5.297, 9.647], [0.151, 1.768, 8.727], [0.7, 11.794, 4.078], [4.087, 1.788, 0.818], [8.972, 14.076, 10.198], [11.309, 6.231, 5.412], [4.261, 8.344, 0.873], [6.651, 12.537, 7.383], [11.068, 11.811, 4.509], [9.884, 1.051, 14.389], [1.258, 4.605, 5.914], [2.202, 13.695, 9.321], [9.299, 0.153, 3.223], [11.553, 2.076, 8.716], [11.521, 11.146, 13.18], [8.761, 2.601, 0.606], [4.062, 5.9, 12.863], [12.449, 10.008, 1.905], [7.716, 2.23, 8.775], [12.427, 0.67, 5.3], [9.85, 3.267, 11.733], [0.928, 8.5, 2.322], [3.827, 12.891, 2.285], [6.204, 13.503, 0.06], [0.511, 1.991, 14.236]], "Se": [[14.331, 7.725, 4.073], [5.528, 9.056, 7.113], [14.039, 14.327, 11.859], [1.044, 0.728, 3.104], [4.681, 9.538, 13.591], [9.941, 7.166, 11.445], [4.426, 5.685, 7.863], [0.603, 7.235, 12.75], [2.814, 2.305, 11.329], [6.498, 2.032, 12.571], [9.222, 11.728, 1.083], [12.977, 12.944, 8.384], [9.879, 9.981, 14.201], [1.698, 4.372, 2.056], [3.596, 7.064, 4.096], [6.201, 9.524, 4.902], [12.599, 6.348, 1.797], [7.561, 6.64, 14.194], [12.874, 4.382, 11.164], [9.588, 13.977, 6.952], [9.335, 9.491, 7.028], [9.071, 5.163, 2.851], [11.252, 5.606, 0.013], [0.473, 10.881, 9.733], [8.859, 13.219, 12.222], [9.468, 8.761, 3.193], [5.305, 13.447, 10.795], [2.986, 8.703, 10.192], [3.706, 1.855, 7.365], [13.541, 8.941, 13.148], [11.364, 10.968, 11.014]]}}, "run_times": ["melt and quench on a learned NEP in LAMMPS, and an anneal on PET-MAD-S 1.6, 6 runs (100 atoms): 1,207 to 1,262 s each on 4 vCPUs (AMD EPYC).", "r²SCAN+rVV10 relaxation in VASP, 6 runs (100 atoms): 325 to 5,673 s each on 16 vCPUs (AMD EPYC, Intel Xeon).", "r²SCAN response to a field in VASP, with no result: 177 s on 16 vCPUs (AMD EPYC).", "r²SCAN+rVV10 elastic constants in VASP, 6 runs (100 atoms): 843 to 2,309 s each on 16 vCPUs (AMD EPYC, Intel Xeon).", "HSE06 levels in VASP, 4 runs (100 atoms): 154 to 2,254 s each on 16 vCPUs (AMD EPYC, Intel Xeon).", "r²SCAN optical spectrum in VASP, 4 runs (100 atoms): 537 to 1,473 s each on 16 vCPUs (AMD EPYC, Intel Xeon).", "r²SCAN response to a field in VASP, 3 runs (100 atoms): 1,710 to 2,308 s each on 16 vCPUs (AMD EPYC).", "r²SCAN+rVV10 force constants in VASP, 3 runs (100 atoms): 836 to 914 s each on 16 vCPUs (Intel Xeon)."]}